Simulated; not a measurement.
{"formula": "IrAsP", "space_group": "P2_1/c", "property": "refractive index and optical absorption", "method": {"name": "r²SCAN by independent particles, moved to HSE06's gap, without excitons, local fields, phonons or spin–orbit coupling", "program": "dft", "known_error": "In our tests on 54 crystals with direct gaps over 1.2 eV, it missed the refractive index measured below the gap by 3% on average, while Abbe numbers were about a quarter too high, and absorption near the edge was often only half the measured."}, "notes": ["If p, d or f levels of Ir form a band edge, spin–orbit coupling mixes them, which can brighten a weak or forbidden transition, though not one that parity forbids, and can shrink the spread between polarisations.", "The onsets share the error of HSE06's gap. In our tests on nine compounds of Pd, Pt or Ir without moments, none an oxide, fluoride or chloride, HSE06 missed the measured gap by 0.3 eV on average, either way.", "Coordinates of k are in the reciprocal axes of the conventional cell."], "caution": "Some of these results are doubtful; see the notes after them.", "structure": {"cell": {"a": 5.946, "b": 5.946, "c": 6.011, "beta": 111.64}, "sites": [["Ir", "4e", 0.2178, 0.0091, 0.2059], ["As", "4e", 0.3425, 0.6208, 0.1338], ["P", "4e", 0.1586, 0.1286, 0.8184]], "relaxed_in": "r²SCAN", "starting_structure": "a calculated one, made by putting other elements into a structure from the Materials Project or the Crystallography Open Database and relaxing it with the learned potential PET-OMat"}, "values": {"refractive_index_at_long_wavelengths": 3.89, "electronic_permittivity": 15.1, "refractive_index_at_589_nm": 4.86, "refractive_index_at_589_nm_by_polarisation": {"at 30° from a": 4.54, "at 52° from c": 4.87, "along b": 5.16}, "birefringence_at_long_wavelengths": 0.173, "birefringence_at_589_nm": 0.614, "abbe_number": null, "onset_of_direct_absorption_at_1_per_μm_eV": 1.83, "onset_above_band_gap_eV": 0.5, "onset_of_direct_absorption_at_10_per_μm_eV": 2.17, "direct_absorption_at_589_nm_per_μm": 7.0, "efficiency_of_an_ideal_solar_cell_0.5_μm_thick_by_direct_absorption_percent": 17.7}, "ground_state": {"method": "r²SCAN", "program": "dft", "energy_above_hull_meV_per_atom": 0, "magnetic_order": "none"}, "notes_on_the_results": {"notes": ["Every transition is moved up by 0.40 eV, which makes the least direct gap 1.76 eV, as in HSE06. The band gap in HSE06 is 1.32 eV, and without phonons nothing is absorbed between the two.", "The transition across r²SCAN's least direct gap, at a point near k = (0.43, 0.48, −0.55), is weak: its Kane energy 2|p|²/m is 0.39 eV, as a mean over polarisations. Several states lie at each end, and the Kane energy is summed over those at one end. The first transition at that point whose mean Kane energy is 1 eV or more lies 0.63 eV higher.", "Some polarisation reaches 1 per μm at 1.78 eV, and at 1.98 eV all of them do, a spread of 0.20 eV. The first polarisation lies at 32° from a and the last at 8° from c, 88° apart.", "Up to 9 eV, the mean ε₂, smoothed, has a peak of 26 at 4.5 eV.", "Light of 589 nm lies above the direct gap, so the index there is the real part of a complex one, which we haven't tested and which can change fast with the wavelength. The mean index rises by 0.1280 from 656 to 486 nm, for an Abbe number of 30.2, which doesn't count, since the crystal absorbs at or near those wavelengths.", "Sunlight (AM1.5G) offers 35.3 mA/cm² above the band gap of 1.32 eV, of which a film 500 nm thick on a mirror, with no reflection at its front, absorbs 19.0 by direct transitions. With only the radiative loss of a perfect absorber with that gap, a film's efficiency would be 17.7%. With so indirect a gap a real film also absorbs with a phonon's help, as silicon does, and could be far more efficient.", "The remaining notes are on the crystal's structure and ground state.", "At its size, the gap in r²SCAN is typically 20 to 40% too narrow, by our tests, and can be under half the real one."]}, "run_times": {"this_property": ["HSE06 single point with band energies (12 atoms, 80 k-points, bands at 7 k-points): 37 s on 16 vCPUs (AMD EPYC).", "r²SCAN single point with independent-particle optics, 2 runs (12 atoms, 180 k-points): 47 s (1 k-point for the optics, 37 empty bands) and 19 min (61 empty bands) on 4 vCPUs (AMD EPYC).", "Together these used 89 vCPU-minutes."]}}